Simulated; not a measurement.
{"material": "amorphous Y₀.₈B₀.₂O₁.₅ on 4H-SiC", "family": "amorphous insulators on GaN and silicon carbide", "design": {"channel": "4H-SiC", "host": "Y", "guest": "B", "share": 0.2, "nitrogen": 0}, "what": "one cell of amorphous Y₀.₈B₀.₂O₁.₅", "formula": "Y32B8O60", "method": "Quenched from the melt with the learned potential PET-MAD, which also gave the vibrations, and relaxed with its cell in r²SCAN (our DFT code). The gap with vibrations is from one snapshot, so its difference from the gap at rest is noisy. A gap is at Γ. It passes over one filled level for every 20 anions, and up to as many empty ones that are spread over fewer than ten atoms. The optical permittivity is from r²SCAN in VASP.", "check_against_measurements": {"summary": "Barriers for holes were compared with 18 photoemission values from three groups, mostly of simple oxides on GaN. A change of insulator within one group's values was 0.63 eV off, against 1.03 eV for predicting no change, but among the metal oxides alone it was hardly better than predicting no change. Barriers for electrons failed the same check (1.6 eV off, no better than no change), and oxynitrides, the interface's own dipole and the other properties are unchecked.", "properties": {"barrier for holes": {"bar": "missed, with an error in a change of 0.63 eV, where 0.5 was allowed and predicting no change gives 1.03", "least_change_taken_as_resolved": "0.65 eV"}}, "failed": {"barrier for electrons": "an error in a change of 1.63 eV, against a bar of 0.50 and 1.60 for predicting no change"}}, "known_limit": "Against 12 measured cases on GaN and SiC, ten of this method's conduction edges were within about 0.8 eV, as often high as low. MgO's was about 3 eV too low, and that of an oxide of Al and Ti 1.5 eV too high. So a change in the barrier for electrons between insulators was no better than predicting none.", "caveats": ["By our own rule, a cell is partly crystallised if its cations' strongest Bragg peak is over half a perfect crystal's. Glassy ones have 0.15 to 0.4 of it, and some lie between.", "The hybrid's gaps of these glasses can miss those of real films by about 2 eV either way. Silica's is 9.9 eV against a measured 8.9 (Afanas'ev and Stesmans, 2000), and MgO's barriers on GaN are 2.3 eV for holes and 0.1 for electrons, against a measured 1.2 and 2.8 (Supardan and colleagues, 2019)."], "quench_ps": 13.8, "partly_crystallised": false, "density_g_cm3": 4.721, "optical_permittivity_zz": 3.555, "gap_ev": {"r2scan": 4.352, "hse06": 5.371, "dielectric_dependent_pbe0": 6.394, "dielectric_dependent_pbe0_with_vibrations": 6.284}, "cations": {"B": {"anions_around": 3.0, "median_bond_angstrom": 1.38}, "Y": {"anions_around": 6.562, "median_bond_angstrom": 2.321}}, "largest_force_left_ev_angstrom": 0.021, "structure_from_learned_potential": {"lattice_angstrom": [[11.089, 0.0, 0.0], [0.0, 11.089, 0.0], [0.0, 0.0, 11.089]], "sites_fractional": [["O", 0.9566, 0.0383, 0.7417], ["Y", 0.8459, 0.7512, 0.5882], ["Y", 0.3729, 0.7142, 0.005], ["O", 0.0413, 0.9605, 0.2209], ["B", 0.3202, 0.8862, 0.4618], ["O", 0.9399, 0.8383, 0.955], ["Y", 0.3237, 0.7213, 0.6945], ["B", 0.4376, 0.2621, 0.272], ["O", 0.1151, 0.1205, 0.976], ["Y", 0.5224, 0.0068, 0.8681], ["Y", 0.8283, 0.9917, 0.8977], ["O", 0.2074, 0.1113, 0.7461], ["O", 0.5153, 0.5996, 0.9242], ["O", 0.6803, 0.1099, 0.7915], ["O", 0.3701, 0.5836, 0.1631], ["Y", 0.7836, 0.7265, 0.0311], ["O", 0.1249, 0.6196, 0.6317], ["O", 0.3799, 0.5196, 0.6545], ["Y", 0.4043, 0.4341, 0.8459], ["O", 0.6162, 0.0549, 0.0578], ["O", 0.1835, 0.814, 0.2775], ["Y", 0.0955, 0.6722, 0.4189], ["O", 0.427, 0.8924, 0.397], ["O", 0.6743, 0.0292, 0.2609], ["O", 0.6463, 0.1157, 0.5038], ["O", 0.2789, 0.7732, 0.4958], ["O", 0.9887, 0.8572, 0.4918], ["O", 0.3933, 0.2179, 0.7973], ["O", 0.673, 0.8542, 0.9213], ["Y", 0.7002, 0.2377, 0.3305], ["Y", 0.7197, 0.2937, 0.8482], ["Y", 0.266, 0.2236, 0.0518], ["O", 0.34, 0.2716, 0.5258], ["O", 0.3338, 0.3973, 0.0229], ["O", 0.2628, 0.6135, 0.8584], ["O", 0.8539, 0.2672, 0.6853], ["Y", 0.397, 0.7007, 0.3174], ["O", 0.0881, 0.3374, 0.1032], ["Y", 0.0867, 0.7024, 0.8654], ["Y", 0.5454, 0.4746, 0.097], ["O", 0.7331, 0.5537, 0.1411], ["O", 0.031, 0.4276, 0.6291], ["O", 0.4626, 0.8076, 0.1603], ["Y", 0.5021, 0.1956, 0.6172], ["B", 0.1614, 0.9347, 0.2471], ["O", 0.3723, 0.0533, 0.0075], ["Y", 0.2201, 0.9685, 0.9052], ["Y", 0.7503, 0.6183, 0.3339], ["B", 0.7045, 0.034, 0.1391], ["O", 0.0691, 0.154, 0.5206], ["Y", 0.8008, 0.0916, 0.6218], ["Y", 0.8239, 0.4353, 0.5827], ["O", 0.8809, 0.1234, 0.4158], ["Y", 0.8537, 0.9272, 0.3234], ["O", 0.2592, 0.9867, 0.4928], ["O", 0.8792, 0.1872, 0.9392], ["Y", 0.0401, 0.7604, 0.1352], ["Y", 0.4613, 0.9937, 0.1921], ["O", 0.0554, 0.5811, 0.233], ["O", 0.2416, 0.532, 0.3981], ["O", 0.4549, 0.1531, 0.3257], ["O", 0.7371, 0.8073, 0.4321], ["Y", 0.6141, 0.717, 0.7912], ["Y", 0.9224, 0.4507, 0.1058], ["O", 0.3162, 0.2888, 0.2463], ["O", 0.8549, 0.7622, 0.2165], ["B", 0.8685, 0.5429, 0.8452], ["O", 0.8238, 0.0103, 0.1138], ["Y", 0.1009, 0.9741, 0.6157], ["B", 0.2733, 0.2149, 0.7649], ["Y", 0.5521, 0.5286, 0.553], ["B", 0.0373, 0.5418, 0.6669], ["Y", 0.9737, 0.1599, 0.1252], ["Y", 0.0178, 0.2254, 0.8026], ["O", 0.5099, 0.7303, 0.6219], ["O", 0.9104, 0.5987, 0.4679], ["O", 0.9725, 0.6157, 0.0057], ["O", 0.4805, 0.0076, 0.6694], ["Y", 0.2469, 0.1569, 0.3932], ["O", 0.4144, 0.835, 0.8487], ["O", 0.166, 0.8474, 0.7512], ["Y", 0.2189, 0.4665, 0.2012], ["O", 0.6083, 0.3637, 0.6721], ["O", 0.7735, 0.6158, 0.8656], ["O", 0.5709, 0.3593, 0.9488], ["O", 0.9477, 0.591, 0.7465], ["B", 0.0005, 0.1626, 0.4171], ["O", 0.0593, 0.2018, 0.3165], ["O", 0.8836, 0.4284, 0.8833], ["O", 0.2499, 0.0198, 0.2343], ["O", 0.5563, 0.6094, 0.3721], ["Y", 0.5794, 0.9047, 0.5381], ["O", 0.2125, 0.3245, 0.7679], ["O", 0.1884, 0.8029, 0.0097], ["Y", 0.2337, 0.4255, 0.5716], ["O", 0.831, 0.2872, 0.1896], ["O", 0.7165, 0.5997, 0.6306], ["O", 0.7362, 0.8897, 0.6722], ["O", 0.5325, 0.333, 0.2423], ["O", 0.7195, 0.4151, 0.4248]]}, "structure_after_r2scan": {"lattice_angstrom": [[11.034, 0.008, 0.046], [0.008, 11.015, 0.265], [0.046, 0.265, 11.269]], "sites_fractional": [["O", 0.9579, 0.0313, 0.7453], ["Y", 0.8464, 0.7512, 0.5856], ["Y", 0.3774, 0.714, 0.0069], ["O", 0.0383, 0.963, 0.2168], ["B", 0.3212, 0.8805, 0.4593], ["O", 0.9441, 0.8398, 0.9672], ["Y", 0.3189, 0.7184, 0.6994], ["B", 0.4392, 0.2575, 0.2768], ["O", 0.1141, 0.1227, 0.9749], ["Y", 0.5179, 0.0127, 0.8706], ["Y", 0.8291, 0.9949, 0.9045], ["O", 0.2106, 0.1071, 0.7456], ["O", 0.5191, 0.6017, 0.9247], ["O", 0.6832, 0.1045, 0.7904], ["O", 0.382, 0.5768, 0.1637], ["Y", 0.7828, 0.7201, 0.0326], ["O", 0.1385, 0.616, 0.6211], ["O", 0.378, 0.5166, 0.6627], ["Y", 0.3977, 0.4322, 0.8527], ["O", 0.6109, 0.0615, 0.0581], ["O", 0.1833, 0.8181, 0.2779], ["Y", 0.0992, 0.6748, 0.4209], ["O", 0.4266, 0.8882, 0.3915], ["O", 0.6709, 0.0308, 0.2586], ["O", 0.6469, 0.1151, 0.5025], ["O", 0.281, 0.7665, 0.4955], ["O", 0.9924, 0.8594, 0.494], ["O", 0.3989, 0.2124, 0.7932], ["O", 0.6717, 0.8611, 0.9271], ["Y", 0.7053, 0.238, 0.3352], ["Y", 0.7162, 0.2917, 0.8383], ["Y", 0.2586, 0.2142, 0.0662], ["O", 0.3379, 0.2696, 0.5251], ["O", 0.3354, 0.3879, 0.0295], ["O", 0.2613, 0.6092, 0.865], ["O", 0.8583, 0.2546, 0.6739], ["Y", 0.3956, 0.6942, 0.3173], ["O", 0.0868, 0.341, 0.1129], ["Y", 0.0814, 0.6954, 0.88], ["Y", 0.5492, 0.4664, 0.0919], ["O", 0.7283, 0.5535, 0.1485], ["O", 0.0326, 0.4307, 0.6367], ["O", 0.4591, 0.8076, 0.1595], ["Y", 0.5031, 0.1954, 0.6136], ["B", 0.1588, 0.9399, 0.2452], ["O", 0.3653, 0.0501, 0.0095], ["Y", 0.2155, 0.9662, 0.9073], ["Y", 0.7466, 0.6204, 0.3396], ["B", 0.7001, 0.0405, 0.1378], ["O", 0.0659, 0.1495, 0.5191], ["Y", 0.801, 0.082, 0.6214], ["Y", 0.8259, 0.4301, 0.5842], ["O", 0.8792, 0.1163, 0.4151], ["Y", 0.8496, 0.9294, 0.3186], ["O", 0.2627, 0.9809, 0.4951], ["O", 0.8806, 0.1955, 0.9307], ["Y", 0.0376, 0.7637, 0.1401], ["Y", 0.4589, 0.9923, 0.1934], ["O", 0.0595, 0.5813, 0.2431], ["O", 0.2487, 0.5329, 0.3954], ["O", 0.4513, 0.1451, 0.3303], ["O", 0.735, 0.8108, 0.4317], ["Y", 0.6139, 0.7358, 0.7917], ["Y", 0.9273, 0.4585, 0.1488], ["O", 0.3182, 0.2896, 0.2523], ["O", 0.8504, 0.7626, 0.2171], ["B", 0.8543, 0.5623, 0.8047], ["O", 0.8202, 0.0171, 0.112], ["Y", 0.1014, 0.9684, 0.6186], ["B", 0.2775, 0.2103, 0.7651], ["Y", 0.5507, 0.5378, 0.5677], ["B", 0.0431, 0.5484, 0.6613], ["Y", 0.9693, 0.1651, 0.1179], ["Y", 0.0192, 0.2224, 0.7897], ["O", 0.5068, 0.7328, 0.6281], ["O", 0.9138, 0.6035, 0.4688], ["O", 0.9659, 0.6076, 0.0218], ["O", 0.4859, 0.0061, 0.6698], ["Y", 0.2457, 0.1558, 0.3972], ["O", 0.4115, 0.8396, 0.851], ["O", 0.162, 0.8405, 0.7583], ["Y", 0.2259, 0.4652, 0.203], ["O", 0.6157, 0.3593, 0.6587], ["O", 0.7883, 0.6508, 0.851], ["O", 0.571, 0.3594, 0.9412], ["O", 0.9582, 0.6119, 0.7323], ["B", 0.9985, 0.1573, 0.4153], ["O", 0.058, 0.1975, 0.3151], ["O", 0.8484, 0.4432, 0.8162], ["O", 0.2456, 0.0289, 0.2324], ["O", 0.555, 0.6117, 0.3859], ["Y", 0.5764, 0.9083, 0.533], ["O", 0.2157, 0.32, 0.7682], ["O", 0.1892, 0.7941, 0.0144], ["Y", 0.2368, 0.4262, 0.5728], ["O", 0.8294, 0.284, 0.1877], ["O", 0.7211, 0.5975, 0.633], ["O", 0.73, 0.8835, 0.6674], ["O", 0.5361, 0.3277, 0.2459], ["O", 0.7427, 0.4152, 0.4132]]}, "run_times": ["r²SCAN and HSE06 on the channel's crystal in our DFT code (8 atoms): 8 s on 16 vCPUs (Intel Xeon).", "melt, quench and vibrations of the glass with PET-MAD, 6 runs (100 atoms): 907 to 968 s each on 4 vCPUs (Intel Xeon).", "r²SCAN relaxation of the glass in our DFT code, 6 runs (100 atoms): 92 to 464 s each on 16 vCPUs (AMD EPYC, Intel Xeon).", "levels of the glass in our DFT code, once with HSE06 and twice with dielectric-dependent PBE0, 6 runs (100 atoms): 196 to 310 s each on 16 vCPUs (AMD EPYC, Intel Xeon).", "melt and quench of the insulator on the channel with PET-MAD, 10 runs (280 atoms): 703 to 1,833 s each on 16 vCPUs (AMD EPYC).", "r²SCAN relaxation of the stack in our DFT code, 10 runs (376 atoms): 178 to 495 s each on 16 vCPUs (AMD EPYC, Intel Xeon)."]}